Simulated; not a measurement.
{"formula": "ScO", "space_group": "P6_3/m", "property": "orbital make-up of the electronic states", "method": {"name": "r²SCAN, with Löwdin's projections of the states", "program": "our DFT code", "known_error": "In our tests on 61 crystals, our DFT code and VASP agreed within 0.05 eV on a centre and 1 point on a share nine times in ten, but another choice of orbitals often changes a share by 10 to 60% of itself, and typically moves a centre by 0.1 eV, or by 0.3 for an early metal's d and 0.7 for a metal's p."}, "notes": ["Our DFT code projects the states on free atoms' orbitals, made orthogonal by Löwdin's method, and our own script averages over energy, so counts and shares are approximate.", "A shell's centre is the mean energy of the middle 80% of its filled states, over all its element's atoms, and its marks are the means around their 10% and 90% points. Its count includes its share of the bonds, so a formally empty shell has one too.", "What a shell has below the lowest energy that is counted, as in the 2s bands of N, O and F, is left out, so its count can be short.", "Energies are from the Fermi level, and states are counted down to −12 eV. A shell may have gaps between its marks, so its centre is a mean and needn't be a level. Weight in a distant band can pull a mark far out, and the centre too.", "Densities of states are of both spins, and are converged to about 5%, except beside narrow peaks and in dips. Those at the Fermi level are averaged over about 0.1 eV, so beside a steep edge they take in its tail.", "The rest of the states lies in shells that aren't named, such as most elements' outer s, or in no orbital, as between the atoms. Most metals' empty p shells aren't projected on, so their neighbours' counts and shares take in part of that weight.", "The d shell of Sc is wide enough to take in part of the neighbours' states, so its weight in the filled states and at the Fermi level can be too high."], "caution": "The crystal's structure or ground state is in some doubt; see the notes after the results.", "values": {"filled_shells": {"Sc 3d": {"electrons_per_atom": 1.5, "centre_eV": -4.13, "lower_mark_eV": -7.3, "upper_mark_eV": -0.5}, "O 2p": {"electrons_per_atom": 5.0, "centre_eV": -6.6, "lower_mark_eV": -7.4, "upper_mark_eV": -5.9}}, "states_at_the_fermi_level_per_eV_per_atom": 0.15, "mean_states_per_eV_per_atom_in_ranges_from_the_fermi_level": {"−1.5 to 0 eV": 0.24, "−0.3 to 0 eV": 0.15, "0 to 0.3 eV": 0.3, "0 to 1.5 eV": 0.78}, "shares_at_the_fermi_level_percent": {"Sc 3d": 88, "O 2p": 6, "the rest": 6}, "states_at_the_fermi_level_per_eV_per_atom_of_its_element": {"Sc 3d": 0.26, "O 2p": 0.018}}, "structure": {"cell": {"a": 8.03, "c": 3.519}, "sites": [["Sc", "6h", 0.1262, 0.4406, 0.25], ["O", "6h", 0.0308, 0.6584, 0.25]], "relaxed_in": "r²SCAN", "starting_structure": "a calculated one from the Alexandria database"}, "ground_state": {"method": "r²SCAN", "program": "our DFT code", "energy_above_hull_meV_per_atom": 115, "magnetic_order": "none"}, "notes_on_the_results": {"notes": ["Within 1.5 eV of the Fermi level the density of states, per eV and atom and averaged over about 0.1 eV, is highest (1.33) at +0.80 eV. Within 1.5 eV of the Fermi level it is lowest (0.066) at −0.80 eV.", "The remaining notes are on the crystal's structure and ground state.", "Another structure of this formula, one from the Materials Project in space group Fm-3m, lies 17 meV per atom below the crystal."]}, "run_times": {"this_property": ["Our DFT code, r²SCAN single point with density of states (12 atoms, 250 k-points, 1,900-point k-mesh for the density of states): 9 s on 16 vCPUs (AMD EPYC)."]}}